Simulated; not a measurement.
{"formula": "MnSn(BO3)2", "space_group": "R-3", "property": "band gap and magnetic moments under pressure", "method": {"name": "r²SCAN+U (U = 1.7 eV on Mn), from cells of slightly less and more volume with the shape and atoms relaxed, at 0 K", "program": "dft", "known_error": "In our tests of r²SCAN on nine mostly stiff crystals without moments, the gap's dE/d ln V was on average 1.0 eV from the measured one and its dE/dP 7 meV per GPa, though a soft crystal's error per GPa can be many times that, and those tests say nothing of a magnet's slopes."}, "notes": ["The slopes leave out spin–orbit coupling, which can change them.", "The remaining notes are on the crystal's structure and ground state.", "In our tests on oxides of divalent Mn or Ni, the gap in r²SCAN with a U was mostly too narrow, by up to 1.8 eV.", "r²SCAN+U can choose the wrong magnetic order, or give one to a crystal that really has none."], "caution": "Some of these results are doubtful; see the notes after them.", "structure": {"cell": {"a": 4.783, "c": 15.339}, "sites": [["Mn", "3a", 0, 0, 0], ["Sn", "3b", 0, 0, 0.5], ["B", "6c", 0, 0, 0.2449], ["O", "18f", 0.0132, 0.2942, 0.2459]], "relaxed_in": "r²SCAN+U (U = 1.7 eV on Mn)", "starting_structure": "a measured one from the Crystallography Open Database"}, "values": {"gap_slope_with_pressure_meV_per_GPa": -1.7, "gap_slope_with_log_volume_eV": 0.25, "least_direct_gap_slope_with_log_volume_eV": 0.25, "log_moment_slope_with_log_volume": 0.03, "hydrostatic_bulk_modulus_GPa": 146}, "ground_state": {"method": "r²SCAN+U", "program": "dft", "energy_above_hull_meV_per_atom": 0, "band_gap_eV": 3.12, "band_gap_with_spin_orbit_eV": 3.13, "magnetic_order": "antiferromagnetic"}, "notes_on_the_results": {"notes": ["With 2% less and more volume (steps of 0.02 in ln V), and the shape and atoms relaxed, in the same magnetic order, the pressure changes by +3.07 and −2.79 GPa, which is a bulk modulus of 146 GPa. Each 1% of volume changes a by 0.20% and c by 0.59%.", "The r²SCAN+U gap changes by −6 meV when squeezed and by +4 meV when stretched, so dE/d ln V is 0.25 eV and dE/dP is −1.7 meV per GPa.", "The gap stays direct, so the least direct gap has nearly the same slope.", "The integral of the spin density's size, which is 0.50 μB per atom, changes by −0.07% when squeezed and by +0.06% when stretched, so d ln m/d ln V is 0.03.", "A slope of under 1 eV in the volume is within the method's error, so even its sign is unsure."]}, "run_times": {"this_property": ["r²SCAN+U relaxation in a fixed cell, 9 runs (20 atoms, 200 k-points, spin-polarised): from 78 s (2 steps) to 3.5 min (7 steps) on 16 vCPUs (AMD EPYC), summing to 23 min.", "r²SCAN+U single point with band energies, 3 runs (20 atoms, 200 k-points, bands at 94 k-points, spin-polarised): 37 to 44 s each on 16 vCPUs (AMD EPYC), summing to 2.0 min.", "Together these used 6.6 vCPU-hours."]}}